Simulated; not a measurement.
{"material": "amorphous SiO₂/largely crystalline HfO₂ with an oxide layer of 50% B and 50% Ca, at 10.9×10¹⁴ cations/cm²", "family": "thinner and thicker dipole layers between amorphous silica and largely crystalline hafnia", "design": {"dopant": "B", "codopant": "Ca", "share": 50, "cations": 12}, "added_cations_1e14_per_cm2": {"B": 5.44, "Ca": 5.44}, "method": "Learned potentials made this structure. NEP89 quenched the two films, and PET-MAD relaxed them, and then, with every mass set to 25 u, melted the middle of the stack at 5000 K, held it at 3200 K for 4.5 ps, cooled it to 1400 K in 9 ps and then to 100 K, and relaxed it. r²SCAN at 500 eV (PAW, Γ point, dipole correction) then relaxed it for up to 12 steps, towards 0.12 eV/Å. Atoms tagged 0 stayed where the potentials put them, and those tagged 2 moved as one body. The undoped stacks' and crystalline oxides' values were calculated beforehand in the DFT code, with the same PAW files. A threshold shift is the vacuum step of a blank, which is the same stack with a layer of HfO₂, less this stack's. The blank's layer has as many cations as this one. What HSE06 adds to the blank is taken from a blank with eight. No cell was tested for whether bonds still join the silica to the hafnia.", "check_against_measurements": "At this dose the method failed its check. With La, Al and Y, mean shifts from the blank were 0.37 V off, where predicting no shift gives 0.29, though the three came out in the measured order. From the stack with no layer, which wasn't the check's zero, they were 0.20 V off. The measured values were interpolated or scaled from other doses, and the other elements and quantities are unchecked at this one. No measured shift was compared for B. No measured shift was compared for Ca.", "limits": "There is no silicon channel, gate metal or fixed charge, and the layer was put at the interface by hand. The potentials have no explicit long-range electrostatics. PET-MAD's energies favour large dipoles more than r²SCAN's do, so it probably exaggerates differences between layers. The slab's free faces can set its gap. The melt's height is fixed by an assumed volume for each oxide, which the added thickness mostly repeats.", "note": "This is one small glass. Its step scatters from glass to glass by 0.6 to 1.2 V, depending on the layer, so only the mean of many is a prediction. A state's shares are as the DFT code divides it among the atoms, and another division would give other shares.", "zero_of_the_shifts": "The blank only adds HfO₂ to HfO₂, which should shift nothing, yet its vacuum step lies 0.41 ± 0.05 V from that of the stack with no layer, for an unknown cause. So the zero of these shifts is unsure by about that much, and those from the blank were mostly more negative than the measured ones.", "threshold_shift_of_all_cells_V": {"mean": -0.853, "standard_error": 0.074, "cells": 128, "mean_from_the_stack_with_no_layer": -0.443}, "r2SCAN": {"vacuum_step_hafnia_less_silica_eV": -0.618, "slab_gap_eV": 3.854, "highest_filled_state_shares": {"Si": 0.0, "O": 0.95, "Hf": 0.05, "Ca": 0.0, "B": 0.0}, "lowest_empty_state_shares": {"Si": 0.0, "O": 0.41, "Hf": 0.57, "Ca": 0.02, "B": 0.0}, "threshold_shift_V": -0.835, "largest_force_left_eV_per_angstrom": 0.141, "dopants": {"B": {"effective_coordination_number": 2.97, "oxygen_bond_angstrom": 1.372, "share_of_its_oxygens_on_Si": 0.24, "share_of_its_oxygens_on_Hf": 0.53}, "Ca": {"effective_coordination_number": 5.4, "oxygen_bond_angstrom": 2.38, "share_of_its_oxygens_on_Si": 0.33, "share_of_its_oxygens_on_Hf": 0.54}}, "Si_O_Si_bridges": 44, "oxygens_on_one_Si": 8, "O_O_bonds": 0}, "structure_from_the_learned_potentials": {"cell_angstrom": [10.5, 10.5, 30.0], "elements": "Si O Si O O O O O O Si O O Si O O O Si O O O Si O O O Si O O O O O Si O Si Si Si Si Si Si O O O O O Si Si O O O Si O O Si O Si Si O O Si O Si O O O O Si O O O O O Si O O O O Hf O O O O Hf O O Hf O Hf Hf O O O O O Hf O Hf O Hf O Hf Hf Hf O Hf O Hf O Hf O Hf O O Hf O O Hf O Hf O O O O O O Hf Hf Hf Hf O O O O Hf O O O O O O O O O Hf O O O Ca O B O O B O O O Ca B B O O Ca B O Ca O O O O O Ca Ca B", "tags": "110101100111101110000000111110101111000111001001001010011001101110010001122221121222121211112112111212122211222112112211121112211222222211112212111111111111111111111111111", "positions_angstrom": [[9.75, 3.552, 12.709], [9.512, 0.569, 10.478], [9.562, 9.841, 6.673], [0.718, 5.862, 10.484], [8.583, 8.67, 6.065], [0.928, 3.507, 12.61], [1.721, 1.148, 12.096], [3.155, 3.699, 8.228], [9.185, 4.072, 5.969], [2.206, 6.407, 10.907], [3.884, 9.875, 10.437], [0.315, 9.38, 11.955], [8.241, 7.764, 9.608], [2.905, 9.26, 7.961], [2.329, 7.858, 10.208], [5.515, 3.466, 10.048], [2.651, 9.278, 9.549], [1.441, 1.63, 7.664], [7.373, 2.01, 6.148], [2.531, 6.176, 7.678], [7.741, 3.559, 6.6], [5.068, 5.57, 7.958], [2.299, 7.861, 5.738], [6.284, 1.317, 8.42], [1.362, 10.274, 12.876], [1.412, 2.836, 10.004], [9.637, 8.588, 9.687], [3.377, 3.213, 11.787], [7.518, 0.028, 12.191], [8.574, 0.166, 7.69], [7.0, 8.978, 12.181], [7.752, 3.458, 8.255], [4.17, 9.826, 12.041], [6.745, 2.644, 9.292], [4.972, 3.711, 11.592], [8.426, 1.186, 11.482], [7.122, 0.737, 7.163], [2.515, 6.272, 6.061], [0.587, 4.054, 7.684], [0.805, 10.18, 14.339], [9.184, 2.011, 12.656], [3.337, 5.523, 10.092], [2.121, 0.061, 5.76], [1.067, 1.28, 6.095], [9.661, 5.738, 10.844], [4.037, 5.784, 5.584], [10.129, 0.573, 5.761], [1.316, 10.179, 9.705], [3.575, 5.255, 8.513], [0.416, 9.106, 7.185], [5.131, 5.063, 12.413], [7.108, 8.424, 6.764], [9.311, 4.231, 11.285], [5.492, 5.781, 6.398], [1.964, 9.177, 6.635], [7.27, 8.254, 10.792], [4.621, 0.787, 12.496], [1.657, 3.068, 8.4], [7.347, 8.009, 8.324], [1.861, 2.652, 11.537], [8.678, 6.203, 9.64], [6.373, 9.893, 6.605], [5.411, 8.866, 12.463], [2.364, 6.371, 12.49], [10.442, 9.771, 10.416], [0.985, 2.749, 5.386], [1.237, 5.369, 5.513], [7.567, 2.155, 10.57], [6.233, 7.219, 6.132], [6.572, 4.59, 6.072], [0.334, 4.105, 6.083], [9.186, 6.714, 12.057], [4.335, 4.167, 20.779], [2.425, 8.15, 22.793], [0.662, 3.217, 24.609], [4.174, 7.036, 23.08], [5.92, 5.63, 22.594], [7.205, 9.678, 16.345], [0.665, 5.748, 17.409], [7.678, 0.41, 24.545], [5.831, 8.463, 20.53], [4.17, 3.221, 24.607], [0.669, 0.408, 24.551], [4.168, 1.785, 23.082], [5.042, 3.95, 18.339], [0.674, 7.034, 23.087], [9.436, 3.151, 20.382], [7.666, 3.219, 24.604], [6.124, 9.019, 18.614], [6.995, 6.204, 15.902], [0.419, 7.226, 21.036], [3.172, 1.922, 20.145], [9.417, 4.369, 24.182], [2.721, 7.351, 19.193], [6.024, 3.071, 20.101], [2.413, 0.373, 22.597], [9.618, 8.846, 20.567], [4.672, 6.91, 20.823], [7.316, 0.237, 18.089], [2.416, 4.368, 24.182], [2.604, 10.466, 20.366], [5.918, 2.901, 22.787], [0.964, 6.257, 19.397], [4.167, 5.66, 24.548], [0.664, 1.783, 23.08], [4.18, 8.468, 24.608], [6.674, 4.721, 17.349], [2.429, 4.731, 19.137], [5.919, 4.37, 24.176], [7.674, 8.469, 24.606], [5.925, 8.153, 22.785], [4.206, 5.683, 19.286], [0.66, 2.199, 20.993], [9.417, 5.629, 22.601], [2.226, 3.599, 20.764], [5.902, 1.501, 18.828], [9.427, 9.621, 24.178], [9.428, 8.151, 22.793], [4.29, 9.644, 20.876], [9.142, 7.9, 16.72], [7.726, 7.882, 20.984], [0.679, 8.466, 24.614], [8.344, 1.596, 16.967], [6.277, 7.969, 16.808], [2.861, 8.428, 17.508], [7.67, 1.785, 23.076], [5.927, 9.618, 24.177], [7.444, 4.208, 19.353], [5.808, 6.439, 18.215], [5.922, 0.376, 22.594], [7.665, 5.662, 24.554], [7.674, 7.036, 23.081], [4.171, 0.41, 24.55], [2.415, 2.897, 22.796], [9.423, 0.376, 22.59], [2.41, 5.625, 22.598], [0.78, 9.869, 20.605], [4.451, 8.472, 16.32], [9.717, 2.697, 18.526], [2.969, 6.324, 16.849], [0.668, 5.658, 24.559], [2.426, 9.619, 24.182], [7.89, 8.255, 13.351], [9.416, 2.903, 22.788], [5.278, 1.614, 14.642], [6.835, 4.769, 13.914], [1.43, 5.614, 15.197], [5.277, 1.66, 13.292], [3.647, 2.988, 15.682], [2.893, 10.265, 18.344], [1.739, 5.841, 16.518], [2.803, 9.412, 12.838], [10.301, 7.903, 18.768], [7.698, 2.211, 20.982], [2.888, 4.582, 13.868], [9.076, 7.481, 13.167], [4.931, 2.791, 15.369], [9.952, 7.521, 14.154], [5.855, 2.736, 12.646], [1.666, 7.707, 14.217], [10.278, 8.078, 17.387], [9.115, 4.357, 13.912], [3.779, 1.958, 17.849], [5.943, 3.667, 15.696], [8.596, 10.135, 19.399], [8.539, 3.988, 16.901], [0.983, 8.447, 16.725], [0.324, 4.624, 20.438], [9.574, 5.733, 15.722], [9.231, 9.566, 15.17], [8.887, 2.753, 17.429]]}, "structure_after_r2SCAN": {"cell_angstrom": [10.5, 10.5, 30.0], "elements": "Si O Si O O O O O O Si O O Si O O O Si O O O Si O O O Si O O O O O Si O Si Si Si Si Si Si O O O O O Si Si O O O Si O O Si O Si Si O O Si O Si O O O O Si O O O O O Si O O O O Hf O O O O Hf O O Hf O Hf Hf O O O O O Hf O Hf O Hf O Hf Hf Hf O Hf O Hf O Hf O Hf O O Hf O O Hf O Hf O O O O O O Hf Hf Hf Hf O O O O Hf O O O O O O O O O Hf O O O Ca O B O O B O O O Ca B B O O Ca B O Ca O O O O O Ca Ca B", "tags": "110101100111101110000000111110101111000111001001001010011001101110010001122221121222121211112112111212122211222112112211121112211222222211112212111111111111111111111111111", "positions_angstrom": [[9.792, 3.57, 12.688], [9.577, 0.598, 10.484], [9.562, 9.841, 6.673], [0.78, 5.811, 10.426], [8.583, 8.67, 6.065], [0.96, 3.515, 12.575], [1.824, 1.167, 12.079], [3.155, 3.699, 8.228], [9.185, 4.072, 5.969], [2.237, 6.403, 10.873], [3.979, 9.814, 10.377], [0.39, 9.424, 11.984], [8.285, 7.803, 9.6], [2.905, 9.26, 7.961], [2.313, 7.859, 10.187], [5.556, 3.476, 10.048], [2.686, 9.271, 9.549], [1.441, 1.63, 7.664], [7.373, 2.01, 6.148], [2.531, 6.176, 7.678], [7.741, 3.559, 6.6], [5.068, 5.57, 7.958], [2.299, 7.861, 5.738], [6.284, 1.317, 8.42], [1.492, 10.296, 12.865], [1.434, 2.839, 9.999], [9.68, 8.637, 9.677], [3.425, 3.246, 11.768], [7.622, -0.01, 12.221], [8.574, 0.166, 7.69], [7.082, 8.949, 12.213], [7.752, 3.458, 8.255], [4.275, 9.81, 11.98], [6.766, 2.631, 9.302], [5.024, 3.733, 11.592], [8.475, 1.175, 11.495], [7.122, 0.737, 7.163], [2.515, 6.272, 6.061], [0.587, 4.054, 7.684], [1.055, 10.199, 14.364], [9.222, 2.037, 12.642], [3.393, 5.54, 10.082], [2.121, 0.061, 5.76], [1.067, 1.28, 6.095], [9.734, 5.781, 10.868], [4.037, 5.784, 5.584], [10.129, 0.573, 5.761], [1.378, 10.204, 9.729], [3.575, 5.255, 8.513], [0.416, 9.106, 7.185], [5.187, 5.083, 12.414], [7.108, 8.424, 6.764], [9.323, 4.281, 11.289], [5.492, 5.781, 6.398], [1.964, 9.177, 6.635], [7.329, 8.276, 10.791], [4.736, 0.79, 12.361], [1.657, 3.068, 8.4], [7.347, 8.009, 8.324], [1.91, 2.673, 11.528], [8.733, 6.252, 9.681], [6.373, 9.893, 6.605], [5.487, 8.855, 12.468], [2.432, 6.361, 12.442], [10.501, 9.796, 10.441], [0.985, 2.749, 5.386], [1.237, 5.369, 5.513], [7.577, 2.104, 10.57], [6.233, 7.219, 6.132], [6.572, 4.59, 6.072], [0.334, 4.105, 6.083], [9.459, 6.79, 12.104], [4.88, 4.022, 20.857], [3.018, 7.883, 22.803], [1.255, 2.95, 24.618], [4.767, 6.77, 23.089], [6.513, 5.363, 22.604], [7.564, 9.604, 16.428], [1.114, 5.714, 17.306], [8.272, 0.143, 24.555], [6.39, 8.357, 20.648], [4.763, 2.954, 24.616], [1.262, 0.141, 24.56], [4.761, 1.519, 23.091], [5.483, 3.733, 18.394], [1.267, 6.767, 23.096], [10.048, 2.84, 20.412], [8.259, 2.953, 24.614], [6.806, 8.794, 18.749], [7.352, 5.955, 15.928], [1.097, 6.978, 21.03], [3.783, 1.797, 20.128], [10.01, 4.102, 24.191], [3.257, 7.06, 18.861], [6.553, 2.864, 20.159], [3.006, 0.106, 22.606], [10.166, 8.621, 20.626], [5.168, 6.816, 20.869], [7.853, 0.045, 18.188], [3.009, 4.102, 24.191], [3.115, 10.359, 20.321], [6.511, 2.634, 22.796], [1.442, 6.02, 19.342], [4.76, 5.394, 24.557], [1.257, 1.516, 23.089], [4.774, 8.202, 24.618], [7.093, 4.451, 17.366], [2.982, 4.579, 19.164], [6.512, 4.104, 24.185], [8.267, 8.202, 24.616], [6.518, 7.886, 22.794], [4.776, 5.516, 19.391], [1.288, 1.931, 20.986], [10.01, 5.362, 22.61], [2.812, 3.442, 20.803], [6.456, 1.334, 18.829], [10.02, 9.355, 24.187], [10.021, 7.884, 22.802], [4.808, 9.537, 20.799], [9.258, 7.712, 16.955], [8.284, 7.669, 21.039], [1.272, 8.199, 24.623], [9.035, 1.246, 16.958], [6.865, 7.787, 16.936], [3.196, 8.346, 17.378], [8.263, 1.518, 23.085], [6.52, 9.352, 24.186], [7.882, 4.013, 19.359], [6.303, 6.192, 18.261], [6.515, 0.11, 22.604], [8.258, 5.395, 24.563], [8.267, 6.77, 23.09], [4.764, 0.143, 24.559], [3.008, 2.63, 22.806], [10.016, 0.109, 22.599], [3.004, 5.358, 22.608], [1.366, 9.599, 20.598], [4.981, 8.28, 16.58], [10.238, 2.519, 18.523], [2.866, 6.784, 15.977], [1.261, 5.391, 24.568], [3.019, 9.352, 24.191], [7.892, 8.113, 13.342], [10.009, 2.637, 22.798], [5.326, 1.529, 14.574], [6.923, 4.774, 13.927], [1.337, 5.358, 14.988], [5.347, 1.63, 13.228], [3.924, 3.158, 15.583], [3.309, 10.17, 18.29], [1.821, 5.896, 16.144], [2.907, 9.406, 12.767], [10.607, 7.574, 18.876], [8.26, 1.997, 20.988], [3.043, 4.603, 13.818], [9.162, 7.497, 13.243], [5.164, 2.755, 15.302], [9.979, 7.597, 14.284], [5.895, 2.76, 12.65], [1.72, 7.664, 14.11], [10.457, 7.949, 17.539], [9.161, 4.376, 13.89], [4.297, 1.813, 17.821], [6.302, 3.412, 15.716], [9.185, 9.97, 19.495], [8.938, 3.667, 16.892], [1.014, 8.567, 16.887], [0.861, 4.366, 20.401], [9.711, 5.606, 15.74], [9.716, 9.673, 15.553], [9.42, 2.479, 17.416]]}, "run_times": ["melt and quench of 2 cells with the learned potential PET-MAD, 64 runs (171 atoms): 2,069 to 6,524 s each on 4 vCPUs (AMD EPYC, Intel Xeon).", "r²SCAN relaxation, 128 runs (171 atoms): 123 to 849 s each on 16 vCPUs (AMD EPYC, Intel Xeon).", "HSE06 single point, 4 runs (171 atoms): 473 to 707 s each on 16 vCPUs (AMD EPYC)."]}